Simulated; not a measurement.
{"formula": "Dy4GaSbS9", "space_group": "Aea2", "property": "the band gap in LAK, TASK, mTASK or HLE17, semilocal stand-ins for a hybrid", "method": {"name": "a meta-GGA made for gaps, starting from the crystal as relaxed in r²SCAN", "program": "VASP 6.6.1", "settings": {"functional": "HLE17"}, "run_in": "HLE17", "in_general": "Each meta-GGA is self-consistent on the ground state's structure and magnetic order, without spin–orbit coupling. Against measured gaps, our mean signed errors for s–p semiconductors and for insulators over 4.5 eV were: TASK +0.1 and −0.5 eV, mTASK +0.4 and +0.5, LAK −0.2 and −2.4, HLE17 −0.3 and −1.7, and r²SCAN −0.6 and −2.5. All were low for oxides with empty d shells, and TASK averaged −0.7 in oxides and fluorides. VASP gives the levels, and our own scripts find the band edges. Any check in GPAW calls Libxc through a wrapper of our own for LAK and HLE17, and makes some of its PAW files afresh.", "caveats": ["HLE17's authors scaled its exchange and correlation empirically, partly to match semiconductors' measured band gaps, and this crystal may have been among those used.", "Our PAW files hold the 4f electrons of Dy in the core, as those of a trivalent ion, so its 4f moments and levels are left out unless a method treats that shell by name."]}, "values": {"band_gap_in_HLE17_in_eV": 2.63, "excess_of_the_least_direct_gap_over_the_band_gap_in_HLE17_in_eV": 0}, "structure": {"cell": {"a": 13.488, "b": 13.842, "c": 14.099}, "sites": [["Dy", "8b", 0.0995, 0.1716, 0], ["Dy", "8b", 0.1039, 0.1093, 0.4534], ["Dy", "8b", 0.1865, 0.1659, 0.719], ["Dy", "8b", 0.1883, 0.3902, 0.4919], ["Ga", "8b", 0.0903, 0.3947, 0.2272], ["Sb", "8b", 0.1141, 0.4204, 0.7634], ["S", "4a", 0, 0, 0.0081], ["S", "4a", 0, 0, 0.6341], ["S", "8b", 0.014, 0.1928, 0.8197], ["S", "8b", 0.0695, 0.254, 0.575], ["S", "8b", 0.0819, 0.0945, 0.257], ["S", "8b", 0.0996, 0.4093, 0.9366], ["S", "8b", 0.1886, 0.3005, 0.1322], ["S", "8b", 0.1968, 0.4866, 0.316], ["S", "8b", 0.2442, 0.2321, 0.3873], ["S", "8b", 0.2464, 0.0578, 0.0713]], "relaxed_in": "r²SCAN", "starting_structure": "a measured one from the Crystallography Open Database"}, "notes_on_the_results": {"notes": ["Band gap in HLE17, by VASP, on the structure that r²SCAN gave: 2.63 eV, direct, at the zone-boundary point k = (0, 0, 1). Here k is in the reciprocal axes of the conventional cell.", "Band gap in r²SCAN itself, by our DFT code in the ground state: 2.61 eV, indirect, from a point near k = (0.35, 0.03, 0) to the zone-boundary point k = (0, 0, 1)."]}, "run_times": {"this_calculation": ["VASP, HLE17 ground state and band-edge search (60 atoms, 8 k-points): 84 min on 16 vCPUs (AMD EPYC)."]}}